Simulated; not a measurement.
{"formula": "Sr2Os3B5", "space_group": "C2", "property": "Bader charges", "method": {"name": "r²SCAN, with Bader's analysis of the density", "program": "our DFT code", "known_error": "In our tests on over 100 crystals, our DFT code's and VASP's mean charges of an element differed by 0.01 e in the median, and by about 0.3 e at most, in perchlorates, where our DFT code's match a calculation with all the electrons."}, "notes": ["Sites are numbered by element in the order of the structure's list, and are given only where an element's atoms differ by 0.05 e or more.", "A Bader charge is not an oxidation state: in a salt it's usually smaller, and in an alloy it also counts how the atoms share the space.", "Our own script averages the atoms' charges, and gives any maximum of the density on a bond between two like atoms of a non-metal or metalloid to those atoms.", "Electrons between the atoms, as in an electride, count as an atom's unless the density has a maximum there.", "The values leave out spin–orbit coupling."], "structure": {"cell": {"a": 10.841, "b": 4.087, "c": 7.984, "beta": 124.19}, "sites": [["Sr", "4c", 0.1636, 0, 0.7694], ["Os", "2a", 0, 0.7771, 0], ["Os", "4c", 0.1349, 0.5102, 0.4069], ["B", "2b", 0, 0.5017, 0.5], ["B", "4c", 0.0339, 0.2721, 0.1228], ["B", "4c", 0.1467, 0.9916, 0.3143]], "relaxed_in": "r²SCAN", "starting_structure": "a calculated one, made by putting other elements into a structure from the Materials Project or the Crystallography Open Database and relaxing it with the learned potential PET-OMat"}, "values": {"mean_charges_e": {"Sr": 1.37, "Os": -0.42, "B": -0.29}, "charges_of_unlike_sites_e": {"Os1": -0.37, "Os2": -0.45, "B1": -0.28, "B2": -0.41, "B3": -0.19}, "mean_basin_volumes_Å3": {"Sr": 18.0, "Os": 20.2, "B": 9.9}}, "ground_state": {"method": "r²SCAN", "program": "our DFT code", "energy_above_hull_meV_per_atom": 0, "magnetic_order": "none"}, "run_times": {"this_property": ["Our DFT code, r²SCAN single point with Bader charges (10 atoms, 672 k-points): 11 s on 16 vCPUs (AMD EPYC)."]}}